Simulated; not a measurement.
{"formula": "RbCu2(SO4)2(OH)·H2O", "space_group": "Cm", "property": "refractive index and optical absorption", "method": {"name": "r²SCAN by independent particles, moved to HSE06's gap, without excitons, local fields, phonons or spin–orbit coupling", "program": "dft", "known_error": "We have no test on magnets, and in our tests on 54 other crystals with direct gaps over 1.2 eV, it missed the refractive index measured below the gap by 3% on average."}, "notes": ["The onsets share the error of HSE06's gap. In our tests on nine magnetic oxides of copper, HSE06's gap was always wider than the measured one, by 1.4 eV on average.", "Coordinates of k are in the reciprocal axes of the conventional cell.", "The remaining notes are on the crystal's structure and ground state.", "r²SCAN can choose the wrong magnetic order, or give one to a crystal that really has none."], "caution": "Some of these results are doubtful; see the notes after them.", "structure": {"cell": {"a": 9.086, "b": 6.29, "c": 7.872, "beta": 117.2}, "sites": [["Rb", "2a", 0.0003, 0, -0.0007], ["Cu", "4b", 0.2469, 0.2449, 0.5024], ["H", "2a", 0.1994, 0, 0.709], ["H", "2a", 0.795, 0, 0.2843], ["H", "2a", 0.9705, 0, 0.483], ["S", "2a", 0.4278, 0, 0.2229], ["S", "2a", 0.5713, 0, 0.7761], ["O", "2a", 0.1529, 0, 0.5705], ["O", "2a", 0.322, 0, 0.3202], ["O", "2a", 0.3297, 0, 0.0165], ["O", "2a", 0.6696, 0, 0.9828], ["O", "2a", 0.6779, 0, 0.6795], ["O", "2a", 0.8408, 0, 0.4233], ["O", "4b", 0.0354, 0.3052, 0.282], ["O", "4b", 0.4638, 0.1946, 0.7163]], "relaxed_in": "r²SCAN", "starting_structure": "a calculated one from the Materials Project"}, "values": {"refractive_index_at_long_wavelengths": 1.66, "electronic_permittivity": 2.75, "refractive_index_at_589_nm": 1.68, "refractive_index_at_589_nm_by_polarisation": {"at 24° from c": 1.62, "along b": 1.67, "at 51° from a": 1.75}, "birefringence_at_long_wavelengths": 0.111, "birefringence_at_589_nm": 0.127, "abbe_number": 39, "onset_of_direct_absorption_at_1_per_μm_eV": 4.14, "onset_above_band_gap_eV": 0.01, "onset_of_direct_absorption_at_10_per_μm_eV": 4.18, "direct_absorption_at_589_nm_per_μm": 0, "efficiency_of_an_ideal_solar_cell_0.5_μm_thick_by_direct_absorption_percent": 0.0}, "ground_state": {"method": "r²SCAN", "program": "dft", "energy_above_hull_meV_per_atom": 0, "magnetic_order": "antiferromagnetic"}, "notes_on_the_results": {"notes": ["Every transition is moved up by 2.55 eV, which makes the least direct gap 4.14 eV, as in HSE06. That is also its band gap, to within 0.02 eV.", "The transition across r²SCAN's least direct gap, at the zone-boundary point k = (0, 0, 0.5), is forbidden or nearly so: its Kane energy 2|p|²/m is under 0.01 eV. No transition at that point up to 3.0 eV higher has a mean Kane energy of 1 eV. But absorption is strong just above that gap, so the transition across the least direct gap doesn't describe the edge.", "The polarisations' onsets lie close together: their spread, from where one reaches 1 per μm to where all do, is 0.03 eV.", "Up to 11 eV, the mean ε₂, smoothed by 0.1 eV, has peaks of 0.71 at 4.6 eV, 0.97 at 5.0 eV, 2.0 at 5.5 eV and 0.56 at 8.0 eV.", "The shift exceeds the gap that it corrects, so the strength of the absorption near the edge is uncertain. Where that absorption is strong, the index is uncertain too, even at long wavelengths. In a magnet one shift for all transitions is crude, and those within an ion's own shell, which colour many such crystals, are missing. Local fields, which are strong in a molecule or a molecular ion, would lower the index most along its bonds, and can halve the birefringence.", "The remaining notes are on the crystal's structure and ground state.", "Without a U, the gap in r²SCAN of a compound with moments on an open d shell can be several times too narrow."]}, "run_times": {"this_property": ["HSE06 single point with band energies (18 atoms, 45 k-points, bands at 8 k-points, spin-polarised): 2.7 min on 16 vCPUs (Intel Xeon).", "r²SCAN single point with independent-particle optics (18 atoms, 192 k-points, 96-point k-mesh for the optics, 108 bands, k·p interpolation between the k-points, spin-polarised): 2.0 min on 16 vCPUs (Intel Xeon).", "r²SCAN single point with independent-particle optics (18 atoms, 192 k-points, 1 k-point for the optics, 25 empty bands, spin-polarised): 1.7 min on 16 vCPUs (Intel Xeon).", "Together these used 1.7 vCPU-hours."]}}